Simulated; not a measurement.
{"formula": "VF2", "space_group": "P4_2/mnm", "property": "a calculation that gave no result", "of": {"calculation": "magnetocrystalline anisotropy", "settings": {"functional": "r2SCAN", "self-consistent": false}}, "method": {"name": "magnetocrystalline anisotropy, for the crystal as relaxed in r²SCAN+U (U = 1 eV on V)", "program": "dft"}, "notes": ["The remaining notes are on the crystal's structure and ground state.", "In our tests on five chlorides and bromides, the gap in r²SCAN with a U was up to 1.5 eV too narrow. We have tested no fluoride, whose gap may be several eV too narrow.", "r²SCAN+U can choose the wrong magnetic order, or give one to a crystal that really has none."], "structure": {"cell": {"a": 4.825, "c": 3.224}, "sites": [["V", "2a", 0, 0, 0], ["F", "4f", 0.3043, 0.3043, 0]], "relaxed_in": "r²SCAN+U (U = 1 eV on V)", "starting_structure": "a measured one from the Crystallography Open Database"}, "ground_state": {"method": "r²SCAN+U", "program": "dft", "energy_above_hull_meV_per_atom": 0, "magnetic_order": "antiferromagnetic"}, "notes_on_the_results": {"notes": ["The anisotropy is not settled, since the spins' response to spin–orbit coupling comes out unstable. An unstable response may be the method's fault, or the calculated collinear order may be no minimum."]}, "run_times": {"this_calculation": ["r²SCAN single point with force-theorem magnetic anisotropy, stopped by an error, 3 runs (12 atoms, 64 k-points, spin-polarised): 14 to 23 s each on 16 vCPUs (AMD EPYC), summing to 53 s."]}}